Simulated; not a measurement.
{"formula": "NdTiO3", "space_group": "Pnma", "property": "lattice thermal conductivity", "of": {"temperature_K": 600}, "method": {"name": "the phonons' Boltzmann equation with three-phonon, four-phonon and isotope scattering but none by spins, and wave-like tunnelling between branches, on forces from r²SCAN+U", "program": "Our DFT code, phono3py 4.13 and FourPhonon 1.3, with our own scripts for the force constants", "known_error": "In our test of r²SCAN near 300 K on 7 crystals with such strongly damped phonons, it was typically a factor of 1.4 from the measured value, and mostly too low. None of those was a metal or a magnet, or held hydrogen."}, "notes": ["The crystal is taken as perfectly ordered, and any mixing of its elements on one kind of site, as in a solid solution, would usually lower the conductivity, and greatly if their masses differ widely.", "The conductivity is a mean over directions, for the perfect lattice as it is at 0 K, whether or not that survives to this temperature.", "The force constants were fitted to the forces in 70 randomly displaced supercells, with Born charges found by perturbation theory in our DFT code with PBEsol+U, on the crystal as relaxed in that, with a U of 4 eV on Ti.", "The forces are those of the ferromagnetic state that was calculated, at 0 K. Heat that the spins carry is left out, and so is their scattering of phonons. That scattering would lower the lattice's part, above all where the spins are disordered. In our test at 300 K, MnF₂, MnO and MnTe, and NiO and Fe₂O₃ with a U, came out at 0.7 to 1.4 times their measured conductivities, but Cr₂O₃ at 3.4 times.", "The strongest bonds set the cubic forces' share, which says little of a loosely held atom.", "The carriers' medians are weighted by the heat that each mode carries, and that of the free path needn't be the product of the other two. These medians follow whichever modes still carry the heat, so more scattering can raise them.", "Branches are counted from the lowest at each wavevector.", "The phonons' mesh has 315 wavevectors, and a listed mode's share of the heat is that of all its equivalent wavevectors together. The modes nearest Γ also stand for the longer waves that the mesh misses, so their shares, and those of the lowest frequencies, depend on the mesh.", "Tunnelling between branches is in the conductivity, and is left out of the shares of the heat and of the medians.", "The 4f levels of Nd, which scatter phonons and hold heat in a real crystal, are left out.", "The heat capacity and the diffusivity too are the vibrations' alone.", "Wavevectors q are in the reciprocal axes of the conventional cell.", "Our tests of these vibrations against measurement had no crystal with a partly filled 4f shell in the core.", "The remaining notes are on the crystal's structure and ground state.", "Nd is calculated as trivalent, with its 4f electrons held in the core, so their moment and levels are left out. Its PAW file is pslibrary's, regenerated with an added f projector that was set by agreement with VASP.", "r²SCAN+U can choose the wrong magnetic order, or give one to a crystal that really has none.", "A U can give moments to a compound with one d electron that really has none, as it does the metal SrVO₃, and VO₂, whose ions really pair."], "caution": "Some of these results are doubtful; see the notes after them.", "structure": {"cell": {"a": 5.772, "b": 7.78, "c": 5.498}, "sites": [["Nd", "4c", 0.0661, 0.25, 0.4818], ["Ti", "4a", 0, 0, 0], ["O", "4c", 0.4742, 0.25, 0.6012], ["O", "8d", 0.1971, 0.5486, 0.7007]], "relaxed_in": "r²SCAN+U (U = 1.4 eV on Ti)", "starting_structure": "a calculated one from the Materials Project"}, "values": {"conductivity_W_per_m_K": 3.1, "conductivity_by_axis_W_per_m_K": {"a": 2.9, "b": 3.3, "c": 3.3}, "isotopically_pure_conductivity_W_per_m_K": 3.2, "conductivity_in_100_nm_grains_W_per_m_K": 2.6, "conductivity_by_axis_within_one_100_nm_grain_W_per_m_K": {"a": 2.4, "b": 2.9, "c": 2.6}, "frequency_below_which_heat_is_carried_in_100_nm_grains_cm-1": {"50%": 73, "90%": 334}, "percent_of_heat_by_the_lowest_three_branches_in_100_nm_grains": 65, "lattice_thermal_diffusivity_mm2_per_s": 0.99, "isochoric_heat_capacity_MJ_per_m3_K": 3.16, "heat_carriers": {"median_free_path_nm": 18, "median_speed_km_per_s": 2.9, "median_lifetime_ps": 5.4, "percent_of_heat_capacity_that_carries_half_the_heat": 0.64}, "frequency_below_which_heat_is_carried_cm-1": {"50%": 66, "90%": 298}, "percent_of_heat_by_frequency_cm-1": {"0 to 50": 32, "50 to 100": 43, "100 to 150": 6, "150 to 200": 2, "200 to 250": 4, "250 to 300": 3, "300 to 350": 3, "350 to 400": 2, "over 400": 5}, "percent_of_heat_by_branch": {"1": 22, "2": 25, "3": 25, "4": 3, "5": 2, "6": 1, "7 to 60": 23}, "modes_that_carry_the_most_heat": [{"branch": 3, "at": "q = (0, 0, 1/9)", "equivalent_wavevectors": 2, "frequency_cm-1": 44, "speed_km_per_s": 6.3, "lifetime_ps": 25, "percent_of_heat": 6.4}, {"branch": 3, "at": "q = (0, 1/5, 1/9)", "equivalent_wavevectors": 4, "frequency_cm-1": 68, "speed_km_per_s": 5.7, "lifetime_ps": 6.4, "percent_of_heat": 3.0}, {"branch": 3, "at": "q = (1/7, 0, 1/9)", "equivalent_wavevectors": 4, "frequency_cm-1": 67, "speed_km_per_s": 5.7, "lifetime_ps": 6.2, "percent_of_heat": 2.7}, {"branch": 2, "at": "q = (1/7, 0, 0)", "equivalent_wavevectors": 2, "frequency_cm-1": 30, "speed_km_per_s": 3.6, "lifetime_ps": 24, "percent_of_heat": 2.6}, {"branch": 2, "at": "q = (1/7, 0, 1/9)", "equivalent_wavevectors": 4, "frequency_cm-1": 38, "speed_km_per_s": 3.5, "lifetime_ps": 15, "percent_of_heat": 2.5}, {"branch": 3, "at": "q = (1/7, 0, 0)", "equivalent_wavevectors": 2, "frequency_cm-1": 48, "speed_km_per_s": 5.4, "lifetime_ps": 9.6, "percent_of_heat": 2.4}, {"branch": 3, "at": "q = (1/7, 1/5, 1/9)", "equivalent_wavevectors": 8, "frequency_cm-1": 85, "speed_km_per_s": 4.8, "lifetime_ps": 4.1, "percent_of_heat": 2.4}, {"branch": 3, "at": "q = (1/7, 1/5, 0)", "equivalent_wavevectors": 4, "frequency_cm-1": 75, "speed_km_per_s": 5.4, "lifetime_ps": 5.5, "percent_of_heat": 2.3}], "heat_capacity_weighted_anharmonic_linewidth_percent_of_frequency": 4.6, "cubic_forces_at_classical_thermal_displacements_percent_of_harmonic": 21, "four_phonon_percent_of_heat_carrying_phonons_scattering": 7, "tunnelling_percent_of_conductivity": 23}, "ground_state": {"method": "r²SCAN+U", "program": "our DFT code", "energy_above_hull_meV_per_atom": 0, "magnetic_order_without_4f_moments": "ferromagnetic"}, "notes_on_the_results": {"notes": ["The conductivity would be 6% higher without four-phonon scattering, and unchanged in the relaxation-time approximation.", "Our own correction for the longest sound waves, which phono3py's mesh samples poorly, gives 12% of the conductivity.", "The grains' walls are taken to scatter every phonon. The conductivity in grains includes 0.71 W/(m K) of tunnelling, which was calculated again with the walls' scattering added to the modes' widths. The values by axis within one grain include tunnelling.", "Tunnelling isn't calculated again for the mean values without four-phonon scattering and with one isotope of each element, but is held at 0.71 W/(m K).", "By the fitted force constants, the lowest optical mode at Γ is 97 cm⁻¹, moving the atoms mostly along b, with 93% of its kinetic energy on Nd; and the lowest mode of the waves that double the cell, at q = (0, 1/2, 0), is 68 cm⁻¹, moving the atoms mostly along c, with 71% of its kinetic energy on Nd, 15% on O and 13% on Ti. A mode can be low because its atoms are heavy, so these shares needn't show which atom is held most loosely.", "At 600 K its phonons are strongly damped. Heat then also shifts their frequencies, which is left out, and can change the value by a third or more.", "A separate calculation of its harmonic spectrum, by frozen waves, found no imaginary mode at its own wavevectors.", "The remaining notes are on the crystal's structure and ground state.", "The lowest calculated mixture of competing phases rests on the fitted energy of Ti, with which that metal's compounds are usually off by 0.1 eV for each of its atoms, and seldom by over 0.3. Alloys and other metal-rich compounds of Ti are left out in r²SCAN+U, and one of them might lower the mixture."]}, "run_times": {"this_property": ["Drawing of randomly displaced supercells: 3 s on 4 vCPUs (AMD EPYC).", "Our DFT code, r²SCAN+U single point, 74 runs (spin-polarised): from 29 s (60 atoms, 2×2×2 k-mesh) to 5.6 min (100 atoms, 2×2×2 k-mesh) on 16 vCPUs (AMD EPYC), summing to 96 min.", "Our DFT code, PBEsol+U single point, 5 runs (20 atoms, spin-polarised): from 12 s (24 k-points, light settings) to 63 s (160 k-points) on 4 vCPUs (AMD EPYC), summing to 2.0 min.", "Our DFT code, PBEsol+U search for the lowest filling of the orbitals, 2 runs (20 atoms, 18 k-points, spin-polarised, light settings): 18 to 74 s each on 4 vCPUs (AMD EPYC).", "Our DFT code, PBEsol+U relaxation (20 atoms, 36 k-points, spin-polarised, 7 steps): 43 s on 16 vCPUs (AMD EPYC).", "Our DFT code, PBEsol+U single point with band energies, 2 runs (20 atoms, 160 k-points, spin-polarised): 21 s (bands at 34 k-points) and 22 s (bands at 71 k-points) on 16 vCPUs (AMD EPYC).", "Our DFT code, PBEsol+U DFPT permittivity and Born charges with their ground state (20 atoms, 72 k-points, 288-point k-mesh for the field's response in a reduced basis, spin-polarised): 3.5 min on 16 vCPUs (AMD EPYC).", "phono3py and FourPhonon, phonon Boltzmann transport with three-phonon scattering and randomly sampled four-phonon processes, after a fit of force constants to given forces (20 atoms, 315 three-phonon q-points): 6.3 min on 16 vCPUs (AMD EPYC).", "Together these used 29 vCPU-hours."]}}